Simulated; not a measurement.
{"formula": "Li4CuOsO6", "space_group": "C2", "property": "relaxed structure and formation energy", "method": {"name": "r²SCAN", "program": "dft", "known_error": "On oxides and halides in our tests, it missed measured formation enthalpies by 0.07 eV per atom and volumes by 1% on average. Its competing phases and elements may have used any of our builds. Put on one zero, their energies agreed within 0.13 meV per atom in nine of ten, but about one magnetic run in fifty ended in another state."}, "notes": ["A learned potential took the relaxation's first steps, and DFT finished it. No distortion of lower symmetry was looked for, except any that an order of spins or orbitals brings, so the crystal may be unstable against one.", "The values with spin–orbit coupling rest on a further run, with no atom moved and the spins started along c. All the others leave it out.", "The hull is built from a list of measured and predicted phases of these elements, in the same method. Most of those were relaxed by a learned potential and then loosely by DFT, which in a few left the potential's cell as it was.", "In our tests the cohesive energies of 22 transition metals missed by 0.4 eV per atom on average, and a compound carries its elements' errors in proportion.", "A label such as Li1 counts that element's sites, in the structure's order.", "The formation energy is relative to bcc Li, fcc Cu, hcp Os and O₂ molecules.", "Our list of phases has no other structure of this formula, so none was compared.", "r²SCAN binds monovalent Cu in oxides too weakly against divalent Cu and the metal, by about 0.1 eV for each Cu atom in our test against measurement. So it makes Cu₂O unstable against CuO and Cu, though the real one is stable.", "The magnetic orders were compared without spin–orbit coupling, which is strong on Os, and can change which is lowest.", "r²SCAN can choose the wrong magnetic order, or give one to a crystal that really has none."], "caution": "Some of these results are doubtful; see the notes after them.", "structure": {"cell": {"a": 5.082, "b": 8.801, "c": 5.029, "beta": 109.8}, "sites": [["Li", "2a", 0, 0, 0], ["Li", "2a", 0, 0.3219, 0], ["Li", "2a", 0, 0.6725, 0], ["Li", "2b", 0, 0.1639, 0.5], ["Cu", "2b", 0, 0.8311, 0.5], ["Os", "2b", 0, 0.4974, 0.5], ["O", "4c", 0.2396, 0.4923, 0.2711], ["O", "4c", 0.2284, 0.6584, 0.7337], ["O", "4c", 0.2439, 0.3417, 0.7317]], "relaxed_in": "r²SCAN", "before_relaxation": {"source": "a calculated one from the Open Quantum Materials Database", "space_group": "C2", "cell": {"a": 5.051, "b": 8.829, "c": 5.004, "beta": 109.34}, "sites": [["Li", "2a", 0, 0, 0], ["Li", "2a", 0, 0.3209, 0], ["Li", "2a", 0, 0.6703, 0], ["Li", "2b", 0, 0.1645, 0.5], ["Cu", "2b", 0, 0.8306, 0.5], ["Os", "2b", 0, 0.4983, 0.5], ["O", "4c", 0.2346, 0.4957, 0.2651], ["O", "4c", 0.2351, 0.6553, 0.7378], ["O", "4c", 0.2439, 0.3402, 0.7332]]}}, "values": {"formation_energy_eV_per_atom": -1.643, "energy_above_hull_meV_per_atom": 16, "cohesive_energy_eV_per_atom": 4.59, "band_gap_eV": 0.47, "gap_is_direct": false, "least_direct_gap_eV": 0.63, "density_g_per_cm3": 5.92, "volume_Å3_per_atom": 8.82, "magnetic_order": "ferrimagnetic", "kind_of_order_is_decided_in_this_method": true, "net_moment_μB_per_formula_unit": 1.0, "formation_energy_with_spin_orbit_eV_per_atom": -1.645, "band_gap_with_spin_orbit_eV": 0.42, "dimensions_of_bonding": 3, "is_polar": true, "nearest_neighbours_Å": {"Os–O": 1.94, "Cu–O": 2.01, "Li–O": 2.05}, "neighbours": {"Li1, Li2 and Li3": "6 O at 2.05 to 2.20 Å [LiO₆ octahedron, angles 82 to 97°]", "Li4": "6 O (2 at 2.08 and 4 at 2.09 Å) [LiO₆ octahedron, angles 83 to 95°]", "Cu": "6 O (2 at 2.01, 2 at 2.02 and 2 at 2.03 Å) [CuO₆ octahedron, angles 83 to 94°]", "Os": "6 O (2 at 1.94 and 4 at 1.95 Å) [OsO₆ octahedron]", "O1, O2 and O3": "1 Os at 1.94 to 1.95 Å, 1 Cu at 2.01 to 2.03 Å and 4 Li at 2.05 to 2.20 Å"}, "shortest_distances_of_other_pairs_Å": {"Li–Li": 2.83, "Li–Cu": 2.88, "Li–Os": 2.91, "Cu–Os": 2.93}, "lowest_mixture_of_other_formulas": [{"formula": "Li4OsO5", "space_group": "P-1", "share_of_atoms": 0.833, "formation_energy_eV_per_atom": -1.836, "structure_is_from": "our own calculations"}, {"formula": "CuO", "space_group": "C2/c", "share_of_atoms": 0.167, "formation_energy_eV_per_atom": -0.771, "structure_is_from": "the Materials Project"}], "energy_above_that_mixture_meV_per_atom": 16}, "notes_on_the_results": {"notes": ["Through their 6 O, Li1 to Li3 each share edges with 8 Li, 2 Cu and 2 Os, and corners with 2 Li (Li–O–Li 172 to 173°), 2 Cu and 2 Os. Through its 6 O, Li4 shares edges with 6 Li, 3 Cu and 3 Os, and corners with 6 Li (Li–O–Li 172 to 173°). Through its 6 O, Cu shares edges with 9 Li and 3 Os, and corners with 6 Li. Through its 6 O, Os shares edges with 9 Li and 3 Cu, and corners with 6 Li.", "The band gap is indirect, from the zone-boundary point k = (0, 1, 0) to the zone-boundary point k = (0, 1, 0.5). Both edges of the gap belong to the majority spin. The least direct gap within one spin lies at a point near k = (0.4, 0.6, 0.11). Here k is in the reciprocal axes of the conventional cell.", "Without a U, the gap in r²SCAN of a compound with moments on an open d shell can be several times too narrow."]}, "run_times": {"relaxation_and_ground_state": ["The learned potential PET-MAD, first guess at the structure, which DFT may not use (12 atoms): 12 s on 4 vCPUs (AMD EPYC).", "r²SCAN single point, 9 runs (12 atoms): from 10 s (5×5×5 k-mesh, light settings) to 40 s (100 k-points, spin-polarised) on 4 vCPUs (Intel Xeon), summing to 3.4 min.", "r²SCAN single point, 13 runs (spin-polarised): from 9 s (24 atoms, 75 k-points, light settings) to 57 s (24 atoms, 192 k-points) on 16 vCPUs, summing to 4.2 min.", "r²SCAN relaxation (12 atoms, 360 k-points, spin-polarised, 8 steps): 3.1 min on 16 vCPUs (Intel Xeon).", "r²SCAN relaxation (24 atoms, 108 k-points, spin-polarised, 6 steps): 34 s on 16 vCPUs (Intel Xeon).", "r²SCAN single point with band energies, 3 runs (12 atoms, 360 k-points, spin-polarised): from 27 s (bands at 30 k-points) to 47 s (bands at 308 k-points) on 16 vCPUs (Intel Xeon), summing to 1.7 min.", "r²SCAN single point with band energies (12 atoms, 5×5×5 k-mesh, bands at 16 k-points, spin-polarised): 30 s on 4 vCPUs (Intel Xeon).", "r²SCAN+SOC single point with band energies (12 atoms, 5×5×5 k-mesh, bands at 16 k-points): 29 s on 16 vCPUs (Intel Xeon).", "Together these used 2.9 vCPU-hours."]}}